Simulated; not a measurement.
{"material": "amorphous SnO₂ on GaN", "family": "amorphous insulators on GaN and silicon carbide", "design": {"channel": "GaN", "host": "Sn", "guest": null, "share": 0.5, "nitrogen": 0}, "what": "one periodic stack of amorphous SnO₂ and GaN(0001), with two interfaces", "formula": "Ga120Sn38H18N120O85", "method": "Quenched from the melt with the learned potential PET-MAD, and partly relaxed in r²SCAN with the channel's inner planes held. The barriers use this stack's line-up, HSE06 edges for the channel, and dielectric-dependent PBE0 edges for the vibrating glass. The channel is two mirrored halves, whose backs are capped with hydrogen and face each other across a gap.", "check_against_measurements": {"summary": "Barriers for holes were compared with 18 photoemission values from three groups, mostly of simple oxides on GaN. A change of insulator within one group's values was 0.63 eV off, against 1.03 eV for predicting no change, but among the metal oxides alone it was hardly better than predicting no change. Barriers for electrons failed the same check (1.6 eV off, no better than no change), and oxynitrides, the interface's own dipole and the other properties are unchecked.", "properties": {"barrier for holes": {"bar": "missed, with an error in a change of 0.63 eV, where 0.5 was allowed and predicting no change gives 1.03", "least_change_taken_as_resolved": "0.65 eV"}}, "failed": {"barrier for electrons": "an error in a change of 1.63 eV, against a bar of 0.50 and 1.60 for predicting no change"}}, "known_limit": "Against 12 measured cases on GaN and SiC, ten of this method's conduction edges were within about 0.8 eV, as often high as low. MgO's was about 3 eV too low, and that of an oxide of Al and Ti 1.5 eV too high. So a change in the barrier for electrons between insulators was no better than predicting none.", "caveats": ["By our own rule, a cell is partly crystallised if its cations' strongest Bragg peak is over half a perfect crystal's. Glassy ones have 0.15 to 0.4 of it, and some lie between.", "The hybrid's gaps of these glasses can miss those of real films by about 2 eV either way. Silica's is 9.9 eV against a measured 8.9 (Afanas'ev and Stesmans, 2000), and MgO's barriers on GaN are 2.3 eV for holes and 0.1 for electrons, against a measured 1.2 and 2.8 (Supardan and colleagues, 2019)."], "quench_ps": 13.8, "partly_crystallised": false, "strongest_bragg_peak_of_the_cations": 0.287, "barriers_ev": {"electrons": -1.153, "holes": 0.886}, "r2scan_gap_at_one_k_point_ev": 1.516, "largest_force_left_ev_angstrom": 0.06, "structure_from_learned_potential": {"lattice_angstrom": [[9.567, 5.524, 0.0], [-9.567, 5.524, 0.0], [0.0, 0.0, 46.756]], "sites_fractional": [["Ga", 0.0018, 0.5037, 0.6017], ["Ga", 0.1693, 0.8347, 0.5998], ["Ga", 0.0008, 0.0024, 0.5989], ["Ga", 0.1656, 0.3358, 0.6012], ["Ga", 0.3352, 0.6694, 0.6022], ["Ga", 0.3291, 0.1667, 0.602], ["Ga", 0.4948, 0.4974, 0.6007], ["Ga", 0.6693, 0.8342, 0.5997], ["Ga", 0.4973, 0.0, 0.5996], ["Ga", 0.6669, 0.3336, 0.601], ["Ga", 0.8331, 0.6653, 0.5983], ["Ga", 0.8309, 0.169, 0.5969], ["N", 0.1681, 0.6678, 0.5867], ["N", 0.3327, 0.0036, 0.5862], ["N", 0.166, 0.1702, 0.5862], ["N", 0.3322, 0.5025, 0.5868], ["N", 0.5023, 0.8351, 0.5868], ["N", 0.4978, 0.3321, 0.5876], ["N", 0.6634, 0.6639, 0.5864], ["N", 0.8341, 0.0013, 0.5856], ["N", 0.6622, 0.1662, 0.5854], ["N", 0.8347, 0.4984, 0.5862], ["N", 0.0011, 0.8345, 0.5865], ["N", 0.0006, 0.3376, 0.5867], ["Ga", 0.167, 0.6665, 0.5451], ["Ga", 0.3333, 0.0011, 0.5447], ["Ga", 0.1672, 0.1678, 0.5448], ["Ga", 0.3333, 0.5007, 0.5452], ["Ga", 0.5, 0.8332, 0.545], ["Ga", 0.4995, 0.3329, 0.5455], ["Ga", 0.6656, 0.6658, 0.5447], ["Ga", 0.8334, 0.9997, 0.5441], ["Ga", 0.6653, 0.1666, 0.5442], ["Ga", 0.8338, 0.499, 0.5448], ["Ga", 0.0006, 0.8336, 0.5446], ["Ga", 0.0013, 0.335, 0.5448], ["N", 0.0, 0.5, 0.5309], ["N", 0.1667, 0.8333, 0.5309], ["N", 0.0, 0.0, 0.5309], ["N", 0.1667, 0.3333, 0.5309], ["N", 0.3333, 0.6667, 0.5309], ["N", 0.3333, 0.1667, 0.5309], ["N", 0.5, 0.5, 0.5309], ["N", 0.6667, 0.8333, 0.5309], ["N", 0.5, 0.0, 0.5309], ["N", 0.6667, 0.3333, 0.5309], ["N", 0.8333, 0.6667, 0.5309], ["N", 0.8333, 0.1667, 0.5309], ["Ga", 0.0, 0.5, 0.489], ["Ga", 0.1667, 0.8333, 0.489], ["Ga", 0.0, 0.0, 0.489], ["Ga", 0.1667, 0.3333, 0.489], ["Ga", 0.3333, 0.6667, 0.489], ["Ga", 0.3333, 0.1667, 0.489], ["Ga", 0.5, 0.5, 0.489], ["Ga", 0.6667, 0.8333, 0.489], ["Ga", 0.5, 0.0, 0.489], ["Ga", 0.6667, 0.3333, 0.489], ["Ga", 0.8333, 0.6667, 0.489], ["Ga", 0.8333, 0.1667, 0.489], ["N", 0.1667, 0.6667, 0.4753], ["N", 0.3333, 1.0, 0.4753], ["N", 0.1667, 0.1667, 0.4753], ["N", 0.3333, 0.5, 0.4753], ["N", 0.5, 0.8333, 0.4753], ["N", 0.5, 0.3333, 0.4753], ["N", 0.6667, 0.6667, 0.4753], ["N", 0.8333, 1.0, 0.4753], ["N", 0.6667, 0.1667, 0.4753], ["N", 0.8333, 0.5, 0.4753], ["N", 0.0, 0.8333, 0.4753], ["N", 1.0, 0.3333, 0.4753], ["Ga", 0.1667, 0.6667, 0.4334], ["Ga", 0.3333, 1.0, 0.4334], ["Ga", 0.1667, 0.1667, 0.4334], ["Ga", 0.3333, 0.5, 0.4334], ["Ga", 0.5, 0.8333, 0.4334], ["Ga", 0.5, 0.3333, 0.4334], ["Ga", 0.6667, 0.6667, 0.4334], ["Ga", 0.8333, 1.0, 0.4334], ["Ga", 0.6667, 0.1667, 0.4334], ["Ga", 0.8333, 0.5, 0.4334], ["Ga", 0.0, 0.8333, 0.4334], ["Ga", 1.0, 0.3333, 0.4334], ["N", 0.0, 0.5, 0.4198], ["N", 0.1667, 0.8333, 0.4198], ["N", 0.0, 0.0, 0.4198], ["N", 0.1667, 0.3333, 0.4198], ["N", 0.3333, 0.6667, 0.4198], ["N", 0.3333, 0.1667, 0.4198], ["N", 0.5, 0.5, 0.4198], ["N", 0.6667, 0.8333, 0.4198], ["N", 0.5, 0.0, 0.4198], ["N", 0.6667, 0.3333, 0.4198], ["N", 0.8333, 0.6667, 0.4198], ["N", 0.8333, 0.1667, 0.4198], ["Ga", 0.0, 0.5, 0.3779], ["Ga", 0.1667, 0.8333, 0.3779], ["Ga", 0.0, 0.0, 0.3779], ["Ga", 0.1667, 0.3333, 0.3779], ["Ga", 0.3333, 0.6667, 0.3779], ["Ga", 0.3333, 0.1667, 0.3779], ["Ga", 0.5, 0.5, 0.3779], ["Ga", 0.6667, 0.8333, 0.3779], ["Ga", 0.5, 0.0, 0.3779], ["Ga", 0.6667, 0.3333, 0.3779], ["Ga", 0.8333, 0.6667, 0.3779], ["Ga", 0.8333, 0.1667, 0.3779], ["N", 0.1667, 0.6667, 0.3642], ["N", 0.3333, 1.0, 0.3642], ["N", 0.1667, 0.1667, 0.3642], ["N", 0.3333, 0.5, 0.3642], ["N", 0.5, 0.8333, 0.3642], ["N", 0.5, 0.3333, 0.3642], ["N", 0.6667, 0.6667, 0.3642], ["N", 0.8333, 1.0, 0.3642], ["N", 0.6667, 0.1667, 0.3642], ["N", 0.8333, 0.5, 0.3642], ["N", 0.0, 0.8333, 0.3642], ["N", 1.0, 0.3333, 0.3642], ["H", 0.3333, 1.0, 0.3424], ["H", 0.1667, 0.1667, 0.3424], ["H", 0.3333, 0.5, 0.3424], ["H", 0.5, 0.8333, 0.3424], ["H", 0.6667, 0.6667, 0.3424], ["H", 0.6667, 0.1667, 0.3424], ["H", 0.8333, 0.5, 0.3424], ["H", 0.0, 0.8333, 0.3424], ["H", 1.0, 0.3333, 0.3424], ["Ga", 0.9994, 0.5012, 0.0062], ["Ga", 0.1612, 0.8325, 0.9986], ["Ga", 0.9976, 0.9999, 0.0004], ["Ga", 0.1651, 0.3314, 0.9992], ["Ga", 0.3339, 0.6686, 0.9989], ["Ga", 0.3309, 0.167, 0.9993], ["Ga", 0.4971, 0.4989, 0.0004], ["Ga", 0.6626, 0.8314, 0.0001], ["Ga", 0.4972, 0.9979, 0.9991], ["Ga", 0.6605, 0.3298, 0.9994], ["Ga", 0.8297, 0.6694, 0.9987], ["Ga", 0.8295, 0.1644, 0.9998], ["N", 0.1655, 0.6677, 0.014], ["N", 0.3302, 0.9989, 0.0127], ["N", 0.1641, 0.1644, 0.0141], ["N", 0.3299, 0.4993, 0.0133], ["N", 0.4991, 0.8341, 0.0142], ["N", 0.4976, 0.3323, 0.0141], ["N", 0.6637, 0.666, 0.0141], ["N", 0.8307, 0.999, 0.0136], ["N", 0.6639, 0.1663, 0.0137], ["N", 0.8297, 0.5, 0.0124], ["N", 0.9953, 0.8327, 0.014], ["N", 0.9958, 0.3322, 0.0138], ["Ga", 0.1686, 0.6687, 0.0558], ["Ga", 0.3332, 0.0001, 0.0546], ["Ga", 0.1667, 0.1661, 0.0553], ["Ga", 0.333, 0.5001, 0.0549], ["Ga", 0.5002, 0.8338, 0.0553], ["Ga", 0.4993, 0.3329, 0.0554], ["Ga", 0.6664, 0.6668, 0.0553], ["Ga", 0.833, 0.9995, 0.0553], ["Ga", 0.666, 0.1662, 0.0551], ["Ga", 0.8312, 0.5001, 0.0555], ["Ga", 0.9996, 0.8334, 0.0552], ["Ga", 0.9997, 0.3316, 0.0559], ["N", 0.0, 0.5, 0.0692], ["N", 0.1667, 0.8333, 0.0692], ["N", 0.0, 0.0, 0.0692], ["N", 0.1667, 0.3333, 0.0692], ["N", 0.3333, 0.6667, 0.0692], ["N", 0.3333, 0.1667, 0.0692], ["N", 0.5, 0.5, 0.0692], ["N", 0.6667, 0.8333, 0.0692], ["N", 0.5, 0.0, 0.0692], ["N", 0.6667, 0.3333, 0.0692], ["N", 0.8333, 0.6667, 0.0692], ["N", 0.8333, 0.1667, 0.0692], ["Ga", 0.0, 0.5, 0.1111], ["Ga", 0.1667, 0.8333, 0.1111], ["Ga", 0.0, 0.0, 0.1111], ["Ga", 0.1667, 0.3333, 0.1111], ["Ga", 0.3333, 0.6667, 0.1111], ["Ga", 0.3333, 0.1667, 0.1111], ["Ga", 0.5, 0.5, 0.1111], ["Ga", 0.6667, 0.8333, 0.1111], ["Ga", 0.5, 0.0, 0.1111], ["Ga", 0.6667, 0.3333, 0.1111], ["Ga", 0.8333, 0.6667, 0.1111], ["Ga", 0.8333, 0.1667, 0.1111], ["N", 0.1667, 0.6667, 0.1248], ["N", 0.3333, 1.0, 0.1248], ["N", 0.1667, 0.1667, 0.1248], ["N", 0.3333, 0.5, 0.1248], ["N", 0.5, 0.8333, 0.1248], ["N", 0.5, 0.3333, 0.1248], ["N", 0.6667, 0.6667, 0.1248], ["N", 0.8333, 1.0, 0.1248], ["N", 0.6667, 0.1667, 0.1248], ["N", 0.8333, 0.5, 0.1248], ["N", 0.0, 0.8333, 0.1248], ["N", 1.0, 0.3333, 0.1248], ["Ga", 0.1667, 0.6667, 0.1666], ["Ga", 0.3333, 1.0, 0.1666], ["Ga", 0.1667, 0.1667, 0.1666], ["Ga", 0.3333, 0.5, 0.1666], ["Ga", 0.5, 0.8333, 0.1666], ["Ga", 0.5, 0.3333, 0.1666], ["Ga", 0.6667, 0.6667, 0.1666], ["Ga", 0.8333, 1.0, 0.1666], ["Ga", 0.6667, 0.1667, 0.1666], ["Ga", 0.8333, 0.5, 0.1666], ["Ga", 0.0, 0.8333, 0.1666], ["Ga", 1.0, 0.3333, 0.1666], ["N", 0.0, 0.5, 0.1803], ["N", 0.1667, 0.8333, 0.1803], ["N", 0.0, 0.0, 0.1803], ["N", 0.1667, 0.3333, 0.1803], ["N", 0.3333, 0.6667, 0.1803], ["N", 0.3333, 0.1667, 0.1803], ["N", 0.5, 0.5, 0.1803], ["N", 0.6667, 0.8333, 0.1803], ["N", 0.5, 0.0, 0.1803], ["N", 0.6667, 0.3333, 0.1803], ["N", 0.8333, 0.6667, 0.1803], ["N", 0.8333, 0.1667, 0.1803], ["Ga", 0.0, 0.5, 0.2222], ["Ga", 0.1667, 0.8333, 0.2222], ["Ga", 0.0, 0.0, 0.2222], ["Ga", 0.1667, 0.3333, 0.2222], ["Ga", 0.3333, 0.6667, 0.2222], ["Ga", 0.3333, 0.1667, 0.2222], ["Ga", 0.5, 0.5, 0.2222], ["Ga", 0.6667, 0.8333, 0.2222], ["Ga", 0.5, 0.0, 0.2222], ["Ga", 0.6667, 0.3333, 0.2222], ["Ga", 0.8333, 0.6667, 0.2222], ["Ga", 0.8333, 0.1667, 0.2222], ["N", 0.1667, 0.6667, 0.2359], ["N", 0.3333, 1.0, 0.2359], ["N", 0.1667, 0.1667, 0.2359], ["N", 0.3333, 0.5, 0.2359], ["N", 0.5, 0.8333, 0.2359], ["N", 0.5, 0.3333, 0.2359], ["N", 0.6667, 0.6667, 0.2359], ["N", 0.8333, 1.0, 0.2359], ["N", 0.6667, 0.1667, 0.2359], ["N", 0.8333, 0.5, 0.2359], ["N", 0.0, 0.8333, 0.2359], ["N", 1.0, 0.3333, 0.2359], ["H", 0.3333, 1.0, 0.2577], ["H", 0.1667, 0.1667, 0.2577], ["H", 0.3333, 0.5, 0.2577], ["H", 0.5, 0.8333, 0.2577], ["H", 0.6667, 0.6667, 0.2577], ["H", 0.6667, 0.1667, 0.2577], ["H", 0.8333, 0.5, 0.2577], ["H", 0.0, 0.8333, 0.2577], ["H", 1.0, 0.3333, 0.2577], ["O", 0.0191, 0.5257, 0.6419], ["O", 0.4481, 0.3088, 0.6912], ["O", 0.4755, 0.3987, 0.8016], ["O", 0.7019, 0.8069, 0.745], ["O", 0.6436, 0.9833, 0.9159], ["O", 0.8223, 0.8328, 0.9158], ["Sn", 0.9998, 0.1447, 0.7192], ["O", 0.9816, 0.1506, 0.9127], ["O", 0.3239, 0.3358, 0.9157], ["O", 0.9887, 0.9982, 0.9596], ["Sn", 0.3184, 0.4855, 0.8917], ["O", 0.0431, 0.0653, 0.752], ["Sn", 0.388, 0.5109, 0.7779], ["O", 0.1429, 0.3293, 0.8666], ["O", 0.8111, 0.2986, 0.9101], ["Sn", 0.7982, 0.3055, 0.7281], ["Sn", 0.3379, 0.8284, 0.6649], ["O", 0.4857, 0.0028, 0.6397], ["Sn", 0.8168, 0.996, 0.9347], ["Sn", 0.3171, 0.0198, 0.894], ["Sn", 0.6477, 0.6606, 0.9339], ["O", 0.7379, 0.4496, 0.7364], ["O", 0.348, 0.1899, 0.8714], ["O", 0.159, 0.133, 0.6919], ["O", 0.5523, 0.5255, 0.752], ["O", 0.8126, 0.157, 0.6359], ["O", 0.486, 0.4947, 0.6409], ["O", 0.1706, 0.3528, 0.6404], ["O", 0.2502, 0.4378, 0.6932], ["Sn", 0.9403, 0.6904, 0.7766], ["O", 0.1516, 0.0106, 0.9158], ["O", 0.1535, 0.4894, 0.9072], ["O", 0.6765, 0.3258, 0.6398], ["O", 0.6335, 0.2151, 0.7616], ["O", 0.6174, 0.193, 0.7015], ["O", 0.4978, 0.1712, 0.9145], ["Sn", 0.9809, 0.3215, 0.8921], ["O", 0.8202, 0.7642, 0.7956], ["Sn", 0.6587, 0.1631, 0.9349], ["Sn", 0.9963, 0.8242, 0.9357], ["O", 0.3283, 0.1955, 0.9603], ["O", 0.9995, 0.8002, 0.6817], ["O", 0.1313, 0.8134, 0.961], ["Sn", 0.215, 0.1475, 0.776], ["O", 0.8168, 0.6413, 0.6371], ["Sn", 0.3034, 0.3208, 0.6688], ["O", 0.3569, 0.8574, 0.7986], ["O", 0.8017, 0.9816, 0.8146], ["O", 0.233, 0.3308, 0.7654], ["Sn", 0.5953, 0.3777, 0.7684], ["Sn", 0.7958, 0.3631, 0.8272], ["O", 0.2164, 0.4837, 0.8061], ["Sn", 0.6562, 0.9145, 0.7163], ["O", 0.8028, 0.1389, 0.9609], ["Sn", 0.0934, 0.4406, 0.6735], ["O", 0.3987, 0.2229, 0.7508], ["O", 0.6415, 0.3097, 0.9601], ["Sn", 0.4974, 0.3377, 0.9344], ["O", 0.7992, 0.1174, 0.7303], ["Sn", 0.1428, 0.9788, 0.6646], ["O", 0.7078, 0.8332, 0.6386], ["O", 0.8621, 0.957, 0.6991], ["Sn", 0.4935, 0.0339, 0.7801], ["Sn", 0.9245, 0.6045, 0.6706], ["O", 0.0924, 0.6603, 0.7525], ["Sn", 0.099, 0.5023, 0.7737], ["Sn", 0.4475, 0.8221, 0.9326], ["Sn", 0.0674, 0.3077, 0.8271], ["O", 0.3597, 0.9675, 0.743], ["Sn", 0.4552, 0.1867, 0.8386], ["O", 0.6239, 0.3832, 0.8454], ["O", 0.1872, 0.8489, 0.639], ["O", 0.3495, 0.1068, 0.8015], ["O", 0.1817, 0.6729, 0.691], ["O", 0.6152, 0.7113, 0.696], ["O", 0.5195, 0.5003, 0.9617], ["O", 0.2912, 0.161, 0.6409], ["O", 0.3023, 0.614, 0.7555], ["O", 0.9998, 0.0067, 0.6389], ["O", 0.3337, 0.6831, 0.9612], ["Sn", 0.954, 0.937, 0.8185], ["O", 0.6711, 0.0043, 0.6771], ["O", 0.9711, 0.2261, 0.6827], ["O", 0.3368, 0.9676, 0.8517], ["O", 0.6602, 0.8255, 0.9599], ["O", 0.7461, 0.6941, 0.8528], ["O", 0.097, 0.9223, 0.7907], ["O", 0.9031, 0.7342, 0.7388], ["O", 0.0377, 0.8562, 0.8462], ["O", 0.9099, 0.432, 0.6908], ["O", 0.3102, 0.9814, 0.6861], ["O", 0.5842, 0.929, 0.7647], ["Sn", 0.4168, 0.1425, 0.7135], ["O", 0.447, 0.8348, 0.7048], ["Sn", 0.8989, 0.671, 0.8677], ["O", 0.6101, 0.1692, 0.8184], ["Sn", 0.6574, 0.6494, 0.659], ["O", 0.3472, 0.6875, 0.6409], ["O", 0.419, 0.5123, 0.8561], ["O", 0.8918, 0.2633, 0.8514], ["O", 0.628, 0.5022, 0.9106], ["O", 0.9981, 0.3682, 0.7412], ["Sn", 0.2783, 0.7577, 0.7311], ["Sn", 0.68, 0.8412, 0.7859], ["Sn", 0.8517, 0.0278, 0.6602], ["O", 0.9912, 0.7063, 0.9039], ["O", 0.1249, 0.302, 0.9622], ["O", 0.5333, 0.6625, 0.8041], ["O", 0.7342, 0.5631, 0.6869], ["O", 0.5043, 0.9972, 0.9599], ["O", 0.3294, 0.858, 0.9068], ["Sn", 0.1568, 0.1808, 0.9365], ["O", 0.0995, 0.148, 0.8143], ["O", 0.9448, 0.3579, 0.8005], ["Sn", 0.2051, 0.8628, 0.8192], ["O", 0.8223, 0.6834, 0.9597], ["Sn", 0.7116, 0.6419, 0.7245], ["Sn", 0.5795, 0.5397, 0.8346], ["Sn", 0.6524, 0.1621, 0.6601], ["O", 0.0575, 0.6664, 0.8069], ["O", 0.4793, 0.6673, 0.9132], ["O", 0.9132, 0.5115, 0.8555], ["O", 0.7742, 0.4871, 0.7943]]}, "structure_after_r2scan": {"lattice_angstrom": [[9.567, 5.524, 0.0], [-9.567, 5.524, 0.0], [0.0, 0.0, 46.756]], "sites_fractional": [["Ga", 0.0031, 0.5017, 0.6014], ["Ga", 0.1702, 0.8325, 0.6003], ["Ga", 0.0025, 1.0, 0.5989], ["Ga", 0.1669, 0.3333, 0.6006], ["Ga", 0.3356, 0.6676, 0.6027], ["Ga", 0.3306, 0.1649, 0.6017], ["Ga", 0.4966, 0.4956, 0.6011], ["Ga", 0.6704, 0.8305, 0.6001], ["Ga", 0.4977, 0.9971, 0.5997], ["Ga", 0.6679, 0.3308, 0.6012], ["Ga", 0.8351, 0.6629, 0.5989], ["Ga", 0.8316, 0.166, 0.5965], ["N", 0.1693, 0.6663, 0.5869], ["N", 0.3334, 0.0011, 0.5865], ["N", 0.1673, 0.168, 0.5861], ["N", 0.3342, 0.5014, 0.5872], ["N", 0.5034, 0.8323, 0.5873], ["N", 0.4993, 0.3308, 0.5878], ["N", 0.6654, 0.6613, 0.5867], ["N", 0.8348, 0.9979, 0.5857], ["N", 0.6627, 0.1636, 0.5855], ["N", 0.8355, 0.4961, 0.5865], ["N", 0.0022, 0.8319, 0.5867], ["N", 0.0014, 0.3353, 0.5868], ["Ga", 0.1673, 0.6665, 0.5451], ["Ga", 0.3333, 0.0007, 0.5448], ["Ga", 0.1673, 0.1675, 0.5446], ["Ga", 0.3338, 0.5009, 0.5453], ["Ga", 0.5001, 0.8329, 0.5451], ["Ga", 0.4997, 0.3328, 0.5454], ["Ga", 0.6659, 0.6655, 0.5448], ["Ga", 0.8334, 0.9991, 0.5441], ["Ga", 0.6652, 0.1663, 0.5442], ["Ga", 0.8338, 0.4988, 0.5448], ["Ga", 0.0007, 0.8331, 0.5447], ["Ga", 0.0013, 0.3349, 0.5447], ["N", 0.0, 0.5, 0.5309], ["N", 0.1667, 0.8333, 0.5309], ["N", 0.0, 0.0, 0.5309], ["N", 0.1667, 0.3333, 0.5309], ["N", 0.3333, 0.6667, 0.5309], ["N", 0.3333, 0.1667, 0.5309], ["N", 0.5, 0.5, 0.5309], ["N", 0.6667, 0.8333, 0.5309], ["N", 0.5, 0.0, 0.5309], ["N", 0.6667, 0.3333, 0.5309], ["N", 0.8333, 0.6667, 0.5309], ["N", 0.8333, 0.1667, 0.5309], ["Ga", 0.0, 0.5, 0.489], ["Ga", 0.1667, 0.8333, 0.489], ["Ga", 0.0, 0.0, 0.489], ["Ga", 0.1667, 0.3333, 0.489], ["Ga", 0.3333, 0.6667, 0.489], ["Ga", 0.3333, 0.1667, 0.489], ["Ga", 0.5, 0.5, 0.489], ["Ga", 0.6667, 0.8333, 0.489], ["Ga", 0.5, 0.0, 0.489], ["Ga", 0.6667, 0.3333, 0.489], ["Ga", 0.8333, 0.6667, 0.489], ["Ga", 0.8333, 0.1667, 0.489], ["N", 0.1667, 0.6667, 0.4753], ["N", 0.3333, 1.0, 0.4753], ["N", 0.1667, 0.1667, 0.4753], ["N", 0.3333, 0.5, 0.4753], ["N", 0.5, 0.8333, 0.4753], ["N", 0.5, 0.3333, 0.4753], ["N", 0.6667, 0.6667, 0.4753], ["N", 0.8333, 1.0, 0.4753], ["N", 0.6667, 0.1667, 0.4753], ["N", 0.8333, 0.5, 0.4753], ["N", 0.0, 0.8333, 0.4753], ["N", 1.0, 0.3333, 0.4753], ["Ga", 0.1667, 0.6667, 0.4334], ["Ga", 0.3333, 1.0, 0.4334], ["Ga", 0.1667, 0.1667, 0.4334], ["Ga", 0.3333, 0.5, 0.4334], ["Ga", 0.5, 0.8333, 0.4334], ["Ga", 0.5, 0.3333, 0.4334], ["Ga", 0.6667, 0.6667, 0.4334], ["Ga", 0.8333, 1.0, 0.4334], ["Ga", 0.6667, 0.1667, 0.4334], ["Ga", 0.8333, 0.5, 0.4334], ["Ga", 0.0, 0.8333, 0.4334], ["Ga", 1.0, 0.3333, 0.4334], ["N", 0.0, 0.5, 0.4198], ["N", 0.1667, 0.8333, 0.4198], ["N", 0.0, 0.0, 0.4198], ["N", 0.1667, 0.3333, 0.4198], ["N", 0.3333, 0.6667, 0.4198], ["N", 0.3333, 0.1667, 0.4198], ["N", 0.5, 0.5, 0.4198], ["N", 0.6667, 0.8333, 0.4198], ["N", 0.5, 0.0, 0.4198], ["N", 0.6667, 0.3333, 0.4198], ["N", 0.8333, 0.6667, 0.4198], ["N", 0.8333, 0.1667, 0.4198], ["Ga", 0.0, 0.5, 0.3779], ["Ga", 0.1667, 0.8333, 0.3779], ["Ga", 0.0, 0.0, 0.3779], ["Ga", 0.1667, 0.3333, 0.3779], ["Ga", 0.3333, 0.6667, 0.3779], ["Ga", 0.3333, 0.1667, 0.3779], ["Ga", 0.5, 0.5, 0.3779], ["Ga", 0.6667, 0.8333, 0.3779], ["Ga", 0.5, 0.0, 0.3779], ["Ga", 0.6667, 0.3333, 0.3779], ["Ga", 0.8333, 0.6667, 0.3779], ["Ga", 0.8333, 0.1667, 0.3779], ["N", 0.1667, 0.6667, 0.3642], ["N", 0.3333, 1.0, 0.3642], ["N", 0.1667, 0.1667, 0.3642], ["N", 0.3333, 0.5, 0.3642], ["N", 0.5, 0.8333, 0.3642], ["N", 0.5, 0.3333, 0.3642], ["N", 0.6667, 0.6667, 0.3642], ["N", 0.8333, 1.0, 0.3642], ["N", 0.6667, 0.1667, 0.3642], ["N", 0.8333, 0.5, 0.3642], ["N", 0.0, 0.8333, 0.3642], ["N", 1.0, 0.3333, 0.3642], ["H", 0.3333, 1.0, 0.3424], ["H", 0.1667, 0.1667, 0.3424], ["H", 0.3333, 0.5, 0.3424], ["H", 0.5, 0.8333, 0.3424], ["H", 0.6667, 0.6667, 0.3424], ["H", 0.6667, 0.1667, 0.3424], ["H", 0.8333, 0.5, 0.3424], ["H", 0.0, 0.8333, 0.3424], ["H", 1.0, 0.3333, 0.3424], ["Ga", 0.0017, 0.5025, 0.0059], ["Ga", 0.1634, 0.8345, 0.998], ["Ga", 0.0004, 0.0018, 0.0001], ["Ga", 0.1677, 0.3337, 0.9992], ["Ga", 0.3366, 0.6707, 0.9988], ["Ga", 0.3338, 0.1691, 0.9994], ["Ga", 0.5004, 0.5014, 0.0005], ["Ga", 0.6657, 0.8336, 1.0], ["Ga", 0.5001, 0.0002, 0.9992], ["Ga", 0.6638, 0.3319, 0.9996], ["Ga", 0.8336, 0.6717, 0.9981], ["Ga", 0.8317, 0.1661, 1.0], ["N", 0.168, 0.6698, 0.0135], ["N", 0.3326, 0.0005, 0.0124], ["N", 0.1667, 0.1663, 0.0139], ["N", 0.3331, 0.5017, 0.0132], ["N", 0.5022, 0.8363, 0.014], ["N", 0.5004, 0.3343, 0.014], ["N", 0.6678, 0.6686, 0.0137], ["N", 0.8336, 0.0008, 0.0134], ["N", 0.6666, 0.1682, 0.0137], ["N", 0.8324, 0.5023, 0.0122], ["N", 0.998, 0.8346, 0.0136], ["N", 0.9986, 0.3336, 0.0137], ["Ga", 0.1689, 0.6691, 0.0556], ["Ga", 0.3333, 0.0003, 0.0545], ["Ga", 0.1669, 0.1663, 0.0553], ["Ga", 0.3334, 0.5004, 0.0549], ["Ga", 0.5006, 0.8341, 0.0553], ["Ga", 0.4995, 0.3331, 0.0554], ["Ga", 0.667, 0.6673, 0.0552], ["Ga", 0.8333, 0.9996, 0.0553], ["Ga", 0.6662, 0.1664, 0.0552], ["Ga", 0.8315, 0.5006, 0.0554], ["Ga", 0.9998, 0.8336, 0.055], ["Ga", 1.0, 0.3319, 0.0559], ["N", 0.0, 0.5, 0.0692], ["N", 0.1667, 0.8333, 0.0692], ["N", 0.0, 0.0, 0.0692], ["N", 0.1667, 0.3333, 0.0692], ["N", 0.3333, 0.6667, 0.0692], ["N", 0.3333, 0.1667, 0.0692], ["N", 0.5, 0.5, 0.0692], ["N", 0.6667, 0.8333, 0.0692], ["N", 0.5, 0.0, 0.0692], ["N", 0.6667, 0.3333, 0.0692], ["N", 0.8333, 0.6667, 0.0692], ["N", 0.8333, 0.1667, 0.0692], ["Ga", 0.0, 0.5, 0.1111], ["Ga", 0.1667, 0.8333, 0.1111], ["Ga", 0.0, 0.0, 0.1111], ["Ga", 0.1667, 0.3333, 0.1111], ["Ga", 0.3333, 0.6667, 0.1111], ["Ga", 0.3333, 0.1667, 0.1111], ["Ga", 0.5, 0.5, 0.1111], ["Ga", 0.6667, 0.8333, 0.1111], ["Ga", 0.5, 0.0, 0.1111], ["Ga", 0.6667, 0.3333, 0.1111], ["Ga", 0.8333, 0.6667, 0.1111], ["Ga", 0.8333, 0.1667, 0.1111], ["N", 0.1667, 0.6667, 0.1248], ["N", 0.3333, 1.0, 0.1248], ["N", 0.1667, 0.1667, 0.1248], ["N", 0.3333, 0.5, 0.1248], ["N", 0.5, 0.8333, 0.1248], ["N", 0.5, 0.3333, 0.1248], ["N", 0.6667, 0.6667, 0.1248], ["N", 0.8333, 1.0, 0.1248], ["N", 0.6667, 0.1667, 0.1248], ["N", 0.8333, 0.5, 0.1248], ["N", 0.0, 0.8333, 0.1248], ["N", 1.0, 0.3333, 0.1248], ["Ga", 0.1667, 0.6667, 0.1666], ["Ga", 0.3333, 1.0, 0.1666], ["Ga", 0.1667, 0.1667, 0.1666], ["Ga", 0.3333, 0.5, 0.1666], ["Ga", 0.5, 0.8333, 0.1666], ["Ga", 0.5, 0.3333, 0.1666], ["Ga", 0.6667, 0.6667, 0.1666], ["Ga", 0.8333, 1.0, 0.1666], ["Ga", 0.6667, 0.1667, 0.1666], ["Ga", 0.8333, 0.5, 0.1666], ["Ga", 0.0, 0.8333, 0.1666], ["Ga", 1.0, 0.3333, 0.1666], ["N", 0.0, 0.5, 0.1803], ["N", 0.1667, 0.8333, 0.1803], ["N", 0.0, 0.0, 0.1803], ["N", 0.1667, 0.3333, 0.1803], ["N", 0.3333, 0.6667, 0.1803], ["N", 0.3333, 0.1667, 0.1803], ["N", 0.5, 0.5, 0.1803], ["N", 0.6667, 0.8333, 0.1803], ["N", 0.5, 0.0, 0.1803], ["N", 0.6667, 0.3333, 0.1803], ["N", 0.8333, 0.6667, 0.1803], ["N", 0.8333, 0.1667, 0.1803], ["Ga", 0.0, 0.5, 0.2222], ["Ga", 0.1667, 0.8333, 0.2222], ["Ga", 0.0, 0.0, 0.2222], ["Ga", 0.1667, 0.3333, 0.2222], ["Ga", 0.3333, 0.6667, 0.2222], ["Ga", 0.3333, 0.1667, 0.2222], ["Ga", 0.5, 0.5, 0.2222], ["Ga", 0.6667, 0.8333, 0.2222], ["Ga", 0.5, 0.0, 0.2222], ["Ga", 0.6667, 0.3333, 0.2222], ["Ga", 0.8333, 0.6667, 0.2222], ["Ga", 0.8333, 0.1667, 0.2222], ["N", 0.1667, 0.6667, 0.2359], ["N", 0.3333, 1.0, 0.2359], ["N", 0.1667, 0.1667, 0.2359], ["N", 0.3333, 0.5, 0.2359], ["N", 0.5, 0.8333, 0.2359], ["N", 0.5, 0.3333, 0.2359], ["N", 0.6667, 0.6667, 0.2359], ["N", 0.8333, 1.0, 0.2359], ["N", 0.6667, 0.1667, 0.2359], ["N", 0.8333, 0.5, 0.2359], ["N", 0.0, 0.8333, 0.2359], ["N", 1.0, 0.3333, 0.2359], ["H", 0.3333, 1.0, 0.2577], ["H", 0.1667, 0.1667, 0.2577], ["H", 0.3333, 0.5, 0.2577], ["H", 0.5, 0.8333, 0.2577], ["H", 0.6667, 0.6667, 0.2577], ["H", 0.6667, 0.1667, 0.2577], ["H", 0.8333, 0.5, 0.2577], ["H", 0.0, 0.8333, 0.2577], ["H", 1.0, 0.3333, 0.2577], ["O", 0.0229, 0.5205, 0.6421], ["O", 0.4529, 0.3062, 0.6925], ["O", 0.5001, 0.3998, 0.8034], ["O", 0.7284, 0.8108, 0.7452], ["O", 0.6531, 0.9898, 0.9158], ["O", 0.8315, 0.8394, 0.9153], ["Sn", 0.0039, 0.142, 0.7186], ["O", 0.9916, 0.1596, 0.9123], ["O", 0.3322, 0.3387, 0.9153], ["O", 0.9957, 0.0053, 0.9591], ["Sn", 0.3347, 0.4945, 0.8925], ["O", 0.0592, 0.0735, 0.7513], ["Sn", 0.4185, 0.5151, 0.7803], ["O", 0.1643, 0.3415, 0.8671], ["O", 0.8204, 0.3017, 0.9094], ["Sn", 0.8057, 0.2941, 0.7268], ["Sn", 0.3402, 0.8238, 0.6666], ["O", 0.486, 0.9946, 0.64], ["Sn", 0.827, 0.0032, 0.9345], ["Sn", 0.3275, 0.0275, 0.8943], ["Sn", 0.6587, 0.6667, 0.9339], ["O", 0.756, 0.4399, 0.7376], ["O", 0.3578, 0.193, 0.8697], ["O", 0.1624, 0.1325, 0.6914], ["O", 0.5802, 0.527, 0.7539], ["O", 0.8119, 0.1477, 0.6355], ["O", 0.4915, 0.4906, 0.6419], ["O", 0.1732, 0.3453, 0.6399], ["O", 0.2513, 0.4326, 0.6926], ["Sn", 0.9575, 0.6752, 0.7799], ["O", 0.1609, 0.0179, 0.9151], ["O", 0.1672, 0.5003, 0.9067], ["O", 0.6772, 0.3174, 0.64], ["O", 0.6419, 0.2051, 0.7616], ["O", 0.6238, 0.1889, 0.701], ["O", 0.508, 0.1793, 0.9141], ["Sn", 0.9938, 0.3332, 0.8917], ["O", 0.8459, 0.7671, 0.7955], ["Sn", 0.6681, 0.1694, 0.9349], ["Sn", 0.0045, 0.8266, 0.9332], ["O", 0.3351, 0.1995, 0.9602], ["O", 0.0037, 0.8002, 0.6828], ["O", 0.1378, 0.8231, 0.9601], ["Sn", 0.2285, 0.1491, 0.7758], ["O", 0.8245, 0.637, 0.638], ["Sn", 0.3107, 0.3176, 0.6688], ["O", 0.3608, 0.8531, 0.7986], ["O", 0.8234, 0.9847, 0.8138], ["O", 0.2534, 0.3407, 0.7653], ["Sn", 0.6155, 0.3731, 0.7699], ["Sn", 0.818, 0.3512, 0.8281], ["O", 0.2446, 0.4852, 0.8065], ["Sn", 0.6622, 0.9022, 0.7158], ["O", 0.8115, 0.1457, 0.9608], ["Sn", 0.0927, 0.4251, 0.6717], ["O", 0.4119, 0.2238, 0.7518], ["O", 0.6494, 0.3151, 0.96], ["Sn", 0.5051, 0.3435, 0.9349], ["O", 0.7987, 0.1051, 0.7301], ["Sn", 0.1481, 0.9774, 0.665], ["O", 0.7103, 0.8236, 0.6391], ["O", 0.8686, 0.952, 0.6987], ["Sn", 0.5085, 0.0255, 0.7809], ["Sn", 0.9398, 0.6062, 0.6718], ["O", 0.1107, 0.6367, 0.7606], ["Sn", 0.1294, 0.462, 0.7694], ["Sn", 0.4582, 0.8297, 0.9329], ["Sn", 0.0926, 0.3122, 0.8281], ["O", 0.3703, 0.963, 0.7441], ["Sn", 0.4793, 0.1899, 0.8399], ["O", 0.6493, 0.3807, 0.8469], ["O", 0.1875, 0.8436, 0.6398], ["O", 0.368, 0.1101, 0.8031], ["O", 0.1862, 0.679, 0.6942], ["O", 0.6258, 0.7032, 0.6975], ["O", 0.529, 0.5065, 0.9617], ["O", 0.2958, 0.1586, 0.6409], ["O", 0.3286, 0.6072, 0.7537], ["O", 0.003, 0.0009, 0.6389], ["O", 0.3423, 0.6897, 0.961], ["Sn", 0.9757, 0.9424, 0.8184], ["O", 0.6719, 0.9937, 0.677], ["O", 0.9675, 0.2157, 0.6815], ["O", 0.3683, 0.9752, 0.853], ["O", 0.6689, 0.8312, 0.9596], ["O", 0.7869, 0.6894, 0.851], ["O", 0.1195, 0.9327, 0.7896], ["O", 0.9269, 0.7179, 0.7411], ["O", 0.0755, 0.8974, 0.8487], ["O", 0.9217, 0.4296, 0.6915], ["O", 0.3185, 0.984, 0.6863], ["O", 0.5924, 0.914, 0.7663], ["Sn", 0.4269, 0.1406, 0.7143], ["O", 0.4535, 0.828, 0.706], ["Sn", 0.9552, 0.679, 0.861], ["O", 0.6298, 0.1668, 0.8184], ["Sn", 0.6658, 0.6412, 0.6602], ["O", 0.3418, 0.6811, 0.6417], ["O", 0.4461, 0.5254, 0.8578], ["O", 0.9077, 0.2496, 0.851], ["O", 0.63, 0.506, 0.9102], ["O", 0.0116, 0.3411, 0.7374], ["Sn", 0.2882, 0.7515, 0.7339], ["Sn", 0.7033, 0.8393, 0.7862], ["Sn", 0.8526, 0.0186, 0.6598], ["O", 0.015, 0.7208, 0.9003], ["O", 0.1388, 0.3129, 0.9617], ["O", 0.5611, 0.6651, 0.806], ["O", 0.7484, 0.5597, 0.6886], ["O", 0.5135, 0.0038, 0.9599], ["O", 0.3399, 0.8661, 0.9073], ["Sn", 0.1643, 0.186, 0.9365], ["O", 0.1202, 0.1549, 0.8133], ["O", 0.973, 0.3548, 0.7997], ["Sn", 0.2316, 0.8911, 0.8203], ["O", 0.832, 0.687, 0.9585], ["Sn", 0.7377, 0.6461, 0.726], ["Sn", 0.6051, 0.539, 0.8382], ["Sn", 0.6539, 0.1522, 0.6596], ["O", 0.0567, 0.6944, 0.8182], ["O", 0.4904, 0.6755, 0.9133], ["O", 0.9378, 0.4924, 0.858], ["O", 0.7979, 0.4779, 0.7956]]}, "definitions": "The barrier for holes is the channel's valence edge less the insulator's, and that for electrons is the insulator's conduction edge less the channel's. By our own rule, the glass's valence edge passes over one filled level for every 20 anions, which in oxides usually puts it 0.2 to 0.7 eV under the highest, and with nitrogen can put it further. Its conduction edge passes over up to as many empty levels that are spread over fewer than ten atoms.", "run_times": ["r²SCAN and HSE06 on the channel's crystal (4 atoms): 11 s on 16 vCPUs (Intel Xeon).", "melt, quench and vibrations of the glass with PET-MAD, 6 runs (111 atoms): 838 to 2,584 s each on 4 vCPUs (AMD EPYC, Intel Xeon).", "r²SCAN relaxation of the glass in the DFT code, 6 runs (111 atoms): 96 to 337 s each on 16 vCPUs (AMD EPYC).", "levels of the glass in the DFT code, once with HSE06 and twice with dielectric-dependent PBE0, 6 runs (111 atoms): 281 to 1,157 s each on 16 vCPUs (AMD EPYC, Intel Xeon).", "melt and quench of the insulator on the channel with PET-MAD, 10 runs (291 atoms): 908 to 3,306 s each on 16 vCPUs (AMD EPYC, Intel Xeon).", "r²SCAN relaxation of the stack in the DFT code, 10 runs (381 atoms): 415 to 918 s each on 16 vCPUs (AMD EPYC, Intel Xeon)."]}